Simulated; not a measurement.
{"formula": "CaIr2O6", "space_group": "Pnma", "property": "dielectric response", "method": {"name": "PBEsol+U (U = 2.5 eV on Ir) perturbation theory, at 0 K", "program": "our DFT code", "known_error": "In our tests of PBEsol on magnetic insulators, nearly all with a U, the electronic permittivity was typically 17% above the measured one (17 crystals, whose mean errors ran from 5 to 40%), and the static one typically 15% off, mostly too high, and at worst by about 43% (19, many measured at room temperature), but no tested crystal had a moment on a 4d or 5d metal."}, "notes": ["HSE06, or a U, can also open a gap in a crystal that is really a metal, and an insulator's response then doesn't apply to it.", "The remaining notes are on the crystal's structure and ground state.", "Without a U, r²SCAN can turn an insulating oxide or halide with moments into a metal.", "The magnetic orders were compared without spin–orbit coupling, which is strong on Ir, and can change which is lowest.", "r²SCAN can give a metal moments that are too large, or that the real one lacks, and can choose the wrong order."], "caution": "Some of these results are doubtful; see the notes after them.", "values": {"static_permittivity": null, "electronic_permittivity": null, "ionic_permittivity": null, "refractive_index": null, "principal_refractive_indices": null, "birefringence": null, "reflectance_below_the_gap": null, "electronic_polarisability_Å3_per_formula_unit": null, "static_permittivity_tensor": null, "electronic_permittivity_tensor": null, "born_charges_e": null, "infrared_active_frequencies_cm-1": null, "permittivity_that_each_adds": null, "other_optical_frequencies_cm-1": null, "highest_polar_longitudinal_frequency_cm-1": null}, "structure": {"cell": {"a": 10.926, "b": 7.276, "c": 5.285}, "sites": [["Ca", "4c", 0.0454, 0.25, 0.0398], ["Ir", "8d", 0.1386, 0.5013, 0.5593], ["O", "4c", 0.1461, 0.25, 0.4345], ["O", "4c", 0.3738, 0.25, 0.1861], ["O", "8d", 0.0237, 0.5428, 0.2731], ["O", "8d", 0.2143, 0.0653, 0.8777]], "relaxed_in": "r²SCAN", "starting_structure": "a guess, made by putting other elements into another crystal's structure, and relaxing or resizing it with learned potentials"}, "ground_state": {"method": "r²SCAN", "program": "our DFT code", "energy_above_hull_meV_per_atom": 4, "magnetic_order": "antiferromagnetic"}, "notes_on_the_results": {"notes": ["No permittivity is given. In r²SCAN the gap is under 0.3 eV, so the crystal was relaxed again in PBEsol+U, with a U of 2.5 eV on Ir. These results are for that crystal, and the structure that is given is the one from which it began. The new cell is 1.3% smaller. In PBEsol+U the crystal has no gap, so it screens a steady field completely.", "The crystal has no gap in r²SCAN, and a separate run found one of 0.89 eV in HSE06. That gap is without spin–orbit coupling, which could narrow or close it.", "The remaining notes are on the crystal's structure and ground state.", "An estimate puts this formula's other structure higher. It rests on a stored DFT result in VASP's r²SCAN, shifted by a fit to the scale of our DFT code's r²SCAN. Only the shift depends on a structure that a learned potential relaxed.", "By the formula's charges, its Ir has four 5d electrons, and in an octahedron spin–orbit coupling usually leaves such an ion with no moment (J = 0). So the real crystal may well have no moments on Ir, and no order of them. In our tests K₂OsBr₆ and Ba₂YIrO₆ kept their moments even with the coupling, though both are really non-magnetic (Warzanowski et al., doi:10.1103/PhysRevB.108.125120, 2023; and Hammerath et al., arXiv:1707.06027, 2017).", "Spin–orbit coupling takes the ground state's largest spin moment from 0.58 to 0.34 μB."]}, "run_times": {"this_property": ["Our DFT code, PBEsol+U single point, 4 runs (36 atoms, 36 k-points, spin-polarised): 40 to 83 s each on 4 vCPUs, summing to 4.3 min.", "Our DFT code, PBEsol+U single point (36 atoms, 210 k-points, spin-polarised): 1.8 min on 16 vCPUs (Intel Xeon).", "Our DFT code, PBEsol+U search for the lowest filling of the orbitals (36 atoms, 8 k-points, spin-polarised, light settings): 5.5 min on 4 vCPUs (Intel Xeon).", "Our DFT code, PBEsol+U relaxation, 3 runs (36 atoms, spin-polarised): from 3.0 min (108 k-points, 12 steps) to 6.3 min (210 k-points, 5 steps) on 16 vCPUs (Intel Xeon), summing to 14 min.", "Our DFT code, PBEsol+U single point with band energies (36 atoms, 210 k-points, bands at 127 k-points, spin-polarised): 2.4 min on 16 vCPUs (Intel Xeon).", "Together these used 5.5 vCPU-hours."]}}